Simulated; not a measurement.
{"formula": "Sr2InTaO6", "space_group": "P2_1/c", "property": "point defect", "of": {"defect": "Ti on Ta's site"}, "method": {"name": "HSE06 supercell at one k-point, with the atoms held where r²SCAN left them after a search in PBEsol, and corrected for its size", "program": "VASP 6.6.1, with our DFT code for the band gap and the permittivities, and pydefect 0.10.1 for the correction", "known_error": "Only two deep acceptors' levels were checked, which were 0.06 and 0.13 eV deeper than measured; it binds localised holes less deeply than our study in r²SCAN, by up to 2 eV in the widest gaps."}, "notes": ["Charges from +3 to −2 were calculated, in a supercell of 80 atoms whose images lie 11.5 Å apart. There, at one mean-value k-point, away from Γ, VASP relaxed 19 defect structures with PBEsol, and then, with r²SCAN, the best at each charge that the defect held. A relaxation stops, often at its first step in the second functional, once it is predicted to gain under 4 meV more in the first or 8 meV in the second, and that gain is counted. One that runs out of steps may have up to 50 meV left. The size correction (after Kumagai and Oba) uses a static permittivity of 20 to 23 by axis.", "Where Ti has a partly filled d or f shell, its levels are less sure, since its structures and spins come from semilocal functionals, and a hybrid too can misplace such a shell.", "This Ti has no valence electron left to give once the defect's charge is −1, so at +1 the further holes are on the host's atoms. Only the nearest neighbours are listed, so longer bonds may be left out.", "The remaining notes are on the crystal's structure and ground state.", "In a wide-gap oxide of Ti, V, Nb, Ta, Mo or W, the gap in r²SCAN is typically 0 to 15% below the measured edge of absorption, by our tests."], "caution": "Some of these results are doubtful; see the notes after them.", "values": {"host_band_gap_eV": 5.84, "stable_charges": [1, -1, -2], "transition_levels": [{"charges": "+1/-1", "above_valence_band_eV": 1.13, "below_conduction_band_eV": 4.72}, {"charges": "-1/-2", "above_valence_band_eV": 5.09, "below_conduction_band_eV": 0.75}]}, "structure": {"cell": {"a": 5.735, "b": 5.766, "c": 9.933, "beta": 125.19}, "sites": [["Sr", "4e", 0.2555, 0.0292, 0.7496], ["In", "2a", 0, 0, 0], ["Ta", "2d", 0.5, 0, 0.5], ["O", "4e", 0.1913, 0.0158, 0.2606], ["O", "4e", 0.2623, 0.7064, 0.0352], ["O", "4e", 0.3327, 0.2264, 0.0375]], "relaxed_in": "r²SCAN", "starting_structure": "a measured one from the Crystallography Open Database"}, "ground_state": {"method": "r²SCAN", "program": "our DFT code", "energy_above_hull_meV_per_atom": 0, "magnetic_order": "none"}, "notes_on_the_results": {"notes": ["VASP then ran HSE06 on five of the defect's structures and on the perfect cell, with the atoms held. Those are the states that were stable in r²SCAN or might become so, with any other spin that lay lowest in PBEsol but that neither of the two could hold, and the hybrid hasn't tested any other charge. The valence-band top is the perfect cell's highest level, moved by r²SCAN's step from its k-point to the true top, and the gap of 5.8 eV is HSE06's by our DFT code. These values leave out spin–orbit coupling, which narrows the ground state's gap by 0.03 eV.", "As the Fermi level rises through the gap, the defect's charge goes from +1 to −1, then −2. (+1/−1) lies 1.13 eV above the valence-band top and 4.72 eV below the conduction-band bottom. It takes more than one electron at once (negative U), and there the charge 0 lies 0.26 eV higher. (−1/−2) lies 5.09 eV above the valence-band top and 0.75 eV below the conduction-band bottom.", "Counting from the valence-band top, the study from r²SCAN's energies, in the same gap, has (+1/0) unsettled at 0.85 eV; (0/−1) at 1.18 eV; (−1/−2) at 5.48 eV. That study's energy at a charge of 0 isn't plain r²SCAN's, whose self-interaction tends to spread a carrier. The trapped hole's energy is taken from its orbital, as calculated in the same structure without that carrier.", "At a charge of −1, it has 6 O at 1.98 Å, where Ta had 6 O at 1.99 Å. At a charge of −2, with one unpaired electron and 96% of the atoms' spin on one Ti, it has 6 O at 2.03 to 2.07 Å, where Ta had 6 O at 1.99 Å. At a charge of +1, it has 6 O at 1.84 to 2.11 Å, where Ta had 6 O at 1.99 Å, and lies 0.3 Å off the site, and one O atom has moved 0.9 Å off its site, and two O have formed a bond of 1.53 Å.", "At a charge of +1, HSE06 leaves a force of 1.0 eV/Å, net of any in the perfect cell, on an atom, so that state might gain up to some tenths of an eV by relaxing. With self-interaction taken out, the study in r²SCAN traps a hole 1.18 eV from the valence-band top, at a charge of 0. Methods can differ by half an eV or more on such a carrier, even on one structure.", "In the study in r²SCAN, the last electron at a charge of −2 is bound hardly more deeply, if at all, than one that traps itself in the perfect crystal, which gains 0.45 eV with its self-interaction avoided. So it may belong or pass to the host, and that charge may not be stable. In such a compound of Ta, HSE06's gap may be too wide as well as too narrow, and the levels' depths err with it."]}, "run_times": {"this_property": ["Our DFT code, r²SCAN single point (20 atoms, 36 k-points): 16 s on 4 vCPUs (Intel Xeon).", "Our DFT code, HSE06 single point with band energies (20 atoms, 24 k-points, bands at 6 k-points): 62 s on 16 vCPUs (AMD EPYC).", "Our DFT code, r²SCAN single point with band energies (20 atoms, 64 k-points, bands at 4 k-points): 21 s on 4 vCPUs (Intel Xeon).", "Our DFT code, r²SCAN DFPT Γ-point phonons, permittivity and Born charges with their ground state (20 atoms, 36 k-points, further k-points of its own for the field's response): 56 s on 16 vCPUs (AMD EPYC).", "pydefect, finite-size charge corrections, 31 runs: 1 to 4 s each on 4 vCPUs, summing to 68 s.", "Its runs, timed or not, include those on the perfect crystal, and the semilocal search for the defect's structures."]}}